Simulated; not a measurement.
{"title": "the first reaction of Cl₂ near the Si–Si back bond of (*Si)SiCl₃, on Si(100)-(2×1), with one Cl on each dimer atom (after 2 Cl₂)", "sort": "an etchant's first reaction at a bond", "process": "chemical etching, by neutral molecules or atoms in a vacuum, with no ions, light or solvent", "equation": "the surface + Cl₂(g) → Cl (held as an anion, with a Bader charge of -0.5, near the surface but with no covalent bond to it) + Cl (on a further Si43 and a further Si52), with the surface's Si43–Si52 parted", "notation": "A star marks an atom that is bound to the rest of the solid, a dot a dangling bond, and (g) one molecule or atom in the gas.", "surface": "Si(100)-(2×1), with one Cl on each dimer atom. The surface had already been through (*Si)₂(*SiCl)SiCl + Cl₂(g) → (*Si)₂SiCl₂ + *SiCl₂. Then came (*Si)₂SiCl₂ + Cl₂(g) → (*Si)SiCl₃ + *SiCl. Each earlier step gave the lowest such product that a search found, whatever its barrier.", "molecules": ["Cl₂, chlorine"], "method": {"slab": "The slab was cut from the bulk crystal, with 7 atomic layers and an H-capped back. The lowest 2 layers and their H are held. For this record DFT relaxed all but the 32 held atoms of the slab's 84 (Si₅₆H₁₆Cl₁₂), in a periodic cell of 10.87 by 10.87 Å at 90° (1.18 nm²) that is 30 Å high.", "dft": "Plane-wave PAW DFT, with a cutoff of 510 eV (around which the plane waves fade out), a 2×2 mesh of k-points shifted from Γ by 0.5 and 0.5 of a step, Gaussian smearing of 0.01 eV and a dipole correction. Each gas is one molecule in a box, at the same cutoff. Structures were converged on r²SCAN+rVV10's own forces, to 0.03 eV/Å unless a doubt says otherwise, by our optimiser, in which a learned potential only chooses the next point. Each energy is then a single point with a search for lower electronic states, magnetic ones included. The values in HSE06-D3(BJ), rev-vdW-DF2 and RPBE are such single points on r²SCAN+rVV10's structures, and not those methods' own minima or saddles. RPBE has no dispersion term, so can put a state that dispersion binds, as it does a large adsorbed molecule, far too high.", "search": "Paths were searched with the potential PET-MAD (PET-MAD-S 1.6, learned from r²SCAN without spin), with D3(BJ) added. From 3 choices of reacting atoms it relaxed 105 poses with the bonds half made, tried to climb from 19 of them to saddles, and drove the bonds from 26 other starts, and found 2 paths, repeats included. The choices were of these sorts: end on; side on. 2 of the lowest paths were then tried in DFT. The record gives one that runs downhill from the gas if there is one, and otherwise the lowest, preferring those without side reactions. Each saddle has a negative curvature in DFT, and was followed down on both sides. A lower path, or another reaction altogether, may exist. Any barrier between the gas and the path's start wasn't searched for in DFT. Beside those counts, a second search from 33 new starts, with another learned potential, offered DFT no further path. Paths that begin after some other reaction were refused. That was so for 29 of the first search's tries, so another reaction may come first.", "zero_point_terms": "They are harmonic, from the vibrations of 10 atoms at and around the reacting bonds, with all the others held.", "warnings": "The optimiser's points go through the program's interface for dynamics, which can warn of a trajectory's energy whenever the search jumps to an unrelated structure. A real change of electronic state at a given structure shows against its single point, and is then listed as a doubt."}, "known_errors": ["Where 17 saddles from the same search were set against experiments, mostly for small molecules on silicon and metals, r²SCAN+rVV10's energy from the gas was off by 0.38 eV on average (70% of their mean size), and too low in 16. Against seven measured activation energies of eliminations from silanes, halodisilanes and germanes in the gas, r²SCAN+rVV10 with zero-point terms was off by 0.18 eV on average (8%), and missed our mark on the changes between like reactions (0.28 eV off, or about 100% of their mean size). On those molecules ωB97M-V (7%) and CCSD(T) (5%) met our marks. The highest step of one atom's removal didn't predict the measured activation energies of eight whole etches of Si and SiO₂, and missed our mark. Three of those, all by halogens or their atoms, had a stage for which no path to a stable product was found, and the other five were off by 0.8 eV on average (about 80%).", "In a random 44 steps with a whole barrier, a harder search from another seed moved that by a mean 0.04 eV (3%), and lowered no highest saddle by over 0.05 eV, but in two it found only a barrier 0.3 or 0.5 eV (5 or 48%) higher. Of eight with a partial or stray path, it lowered one by 1.05 eV (75% of those barriers' mean). Of 11 with no barrier, it gave a saddle in one. ", "Energies are electronic ones, extrapolated to no smearing, with no zero-point, thermal or entropy terms and no spin–orbit coupling. They hold for this slab and coverage, and the slab's size wasn't varied for this case.", "A surface that earlier steps prepared may not be in its lowest form. ", "Only this bond was searched, so the etchant may react more easily at another. "], "doubts": ["Some of these results are doubtful; see the notes after them."], "reacting_bonds": {"mechanism_searched": "A search for the cleavage of just this bond found no path from the whole etchant and surface. So this one asked only for one Cl–Cl bond's parting beside it, and the equation tells what followed.", "how_the_search_began": "end on", "bonds_to_break": ["Cl85–Cl86"], "pairs_that_the_search_drew_together": ["Si41–Cl85"]}, "outcome": "One saddle was found on the path.", "values": [{"quantity": "barrier", "definition": "The energy of the saddle less that of the adsorbed complex. The path itself starts 0.72 eV above the latter, and no barrier between those two was calculated.", "eV": {"r²SCAN+rVV10": 0.89, "HSE06-D3(BJ)": 1.12, "rev-vdW-DF2": 0.8, "RPBE": 1.51}, "agreement": "The slab's 3 methods with dispersion span 0.32 eV, or 36% of r²SCAN+rVV10's value.", "zero_point_term_to_add_eV": {"r²SCAN+rVV10": -0.01}}, {"quantity": "saddle's energy from the gas", "definition": "The energy of the saddle less that of the reactants apart. It's negative where the saddle lies below the gas's level.", "eV": {"r²SCAN+rVV10": 0.69, "HSE06-D3(BJ)": 0.91, "rev-vdW-DF2": 0.63, "RPBE": 1.66}, "agreement": "The slab's 3 methods with dispersion agree on the sign, and span 0.28 eV, or 41% of r²SCAN+rVV10's value. RPBE, without dispersion, has the same sign as r²SCAN+rVV10.", "zero_point_term_to_add_eV": {"r²SCAN+rVV10": 0.0}}, {"quantity": "reverse barrier", "definition": "The energy of the saddle less that of the path's end.", "eV": {"r²SCAN+rVV10": 0.33, "HSE06-D3(BJ)": 0.22, "rev-vdW-DF2": 0.23, "RPBE": 0.26}, "agreement": "The slab's 3 methods with dispersion span 0.11 eV, or 33% of r²SCAN+rVV10's value.", "zero_point_term_to_add_eV": {"r²SCAN+rVV10": -0.02}}, {"quantity": "largest rise", "definition": "Each method's own largest rise from one state to a later one, between the reactants and the products, among the states that it calculated. In r²SCAN+rVV10 it's from the adsorbed complex to the saddle.", "eV": {"r²SCAN+rVV10": 0.89, "HSE06-D3(BJ)": 1.12, "rev-vdW-DF2": 0.8, "RPBE": 1.66}, "agreement": "The slab's 3 methods with dispersion span 0.32 eV, or 36% of r²SCAN+rVV10's value.", "zero_point_term_to_add_eV": {"r²SCAN+rVV10": -0.01}}, {"quantity": "adsorption energy", "definition": "The energy of the adsorbed complex less that of the reactants apart. It's negative where the gas binds, before it reacts. Only places near the reacting sites were searched.", "eV": {"r²SCAN+rVV10": -0.19, "HSE06-D3(BJ)": -0.2, "rev-vdW-DF2": -0.17, "RPBE": 0.14}, "agreement": "The slab's 3 methods with dispersion agree on the sign, and span 0.03 eV, or 16% of r²SCAN+rVV10's value. RPBE, without dispersion, has the opposite sign to r²SCAN+rVV10.", "zero_point_term_to_add_eV": {"r²SCAN+rVV10": 0.01}}, {"quantity": "reaction energy", "definition": "The energy of the path's end less that of the reactants apart. It's negative where the step releases energy. The product is the minimum in which this path ends, and may not be the lowest.", "eV": {"r²SCAN+rVV10": 0.37, "HSE06-D3(BJ)": 0.7, "rev-vdW-DF2": 0.4, "RPBE": 1.39}, "agreement": "The slab's 3 methods with dispersion agree on the sign, and span 0.33 eV, or 89% of r²SCAN+rVV10's value. RPBE, without dispersion, has the same sign as r²SCAN+rVV10.", "zero_point_term_to_add_eV": {"r²SCAN+rVV10": 0.02}}], "rate_constants": {"about": "log₁₀ of rates in s⁻¹ over one saddle at one site, by harmonic transition-state theory. Each takes its method's energies, and r²SCAN+rVV10's quantum vibrations of the atoms that the zero-point terms cover, with those under 50 cm⁻¹ raised to that. The spread is that of the methods with dispersion. It isn't the whole error, since tunnelling, other paths, anharmonic motion and the other atoms' entropy are left out. None is given where a barrier is too low for the theory, or from a molecule that the method binds by under 3kT. They haven't been checked against measurements, and aren't rates of growth or etching.", "tables": [{"of": "From the gas over the saddle. It's for a free site and an ideal gas at 1 Torr, and holds while adsorbed molecules mostly desorb again. None is given where they would mostly fill the site.", "rates": [{"celsius": 25, "log10_per_second": {"r²SCAN+rVV10": -10.5, "HSE06-D3(BJ)": -14.2, "rev-vdW-DF2": -9.4, "RPBE": -26.7}, "spread_in_decades": 4.8}, {"celsius": 250, "log10_per_second": {"r²SCAN+rVV10": -5.1, "HSE06-D3(BJ)": -7.2, "rev-vdW-DF2": -4.5, "RPBE": -14.4}, "spread_in_decades": 2.7}, {"celsius": 600, "log10_per_second": {"r²SCAN+rVV10": -2.1, "HSE06-D3(BJ)": -3.4, "rev-vdW-DF2": -1.8, "RPBE": -7.7}, "spread_in_decades": 1.6}]}, {"of": "From the adsorbed complex over the saddle. The molecule can desorb instead, so this doesn't rank gases by how readily they react.", "rates": [{"celsius": 25, "log10_per_second": {"r²SCAN+rVV10": -3.8, "HSE06-D3(BJ)": -7.7, "rev-vdW-DF2": -2.4, "RPBE": null}, "spread_in_decades": 5.3}, {"celsius": 250, "log10_per_second": {"r²SCAN+rVV10": 2.6, "HSE06-D3(BJ)": 0.3, "rev-vdW-DF2": 3.4, "RPBE": null}, "spread_in_decades": 3.1}]}, {"of": "Backwards from the path's end over the saddle.", "rates": [{"celsius": 25, "log10_per_second": {"r²SCAN+rVV10": 7.3, "HSE06-D3(BJ)": 9.1, "rev-vdW-DF2": 8.9, "RPBE": 8.3}, "spread_in_decades": 1.8}, {"celsius": 250, "log10_per_second": {"r²SCAN+rVV10": 9.6, "HSE06-D3(BJ)": 10.6, "rev-vdW-DF2": 10.5, "RPBE": 10.2}, "spread_in_decades": 1.0}, {"celsius": 600, "log10_per_second": {"r²SCAN+rVV10": 10.8, "HSE06-D3(BJ)": 11.4, "rev-vdW-DF2": 11.4, "RPBE": 11.2}, "spread_in_decades": 0.6}]}]}, "states": {"about": "All of these are r²SCAN+rVV10's, unless a key names another method. An atom's number is its place in the cell, and a bonded neighbour is any atom within about 1.3 times the sum of the covalent radii, which at a saddle can be a mere contact. Energies count from the surface before the step, with any arriving gas far away. An imaginary wavenumber is from DFT's curvature along a direction that the optimiser's model gave, so its size is a lower limit. Bader's charges are left out where their basins were doubtful, and on a slab with covalent bonds between like atoms, where their signs can mislead. Löwdin's are on another scale, and are too positive by the electrons that their orbitals miss, as their mean shows. A slab's gap and edges are those of the whole thin slab at its k-points, surface states and underside included, so they aren't the material's own. Those points omit Γ, so they can overstate even the slab's gap, and serve only to compare states. Where a molecule has no bound empty level, its LUMO is a state of its box. The dipole is the whole cell's, and is positive where its positive end is on top.", "in_order": [{"state": "the surface before the step", "is": "a minimum", "bonded_neighbours_Å": {"Si41": "Si50 2.38, Si37 2.43, Si34 2.46, Si49 2.48"}, "loewdin_charges_e": {"Si41": 0.02, "mean of all atoms": 0.05}, "gap_eV": {"r²SCAN+rVV10": 1.65, "HSE06-D3(BJ)": 2.11}, "band_edges_from_the_vacuum_eV": {"r²SCAN+rVV10": {"highest_filled": -6.33, "lowest_empty": -4.67}, "HSE06-D3(BJ)": {"highest_filled": -6.65, "lowest_empty": -4.55}}, "dipole_e_Å": -0.72}, {"state": "the arriving gas", "is": "a molecule of Cl₂", "lengths_Å": {"Cl85–Cl86": 1.99}, "bonded_neighbours_Å": {"Cl85": "Cl86 1.99", "Cl86": "Cl85 1.99"}, "loewdin_charges_e": {"Cl85": 0.05, "Cl86": 0.05, "mean of all atoms": 0.05}, "homo_lumo_gap_eV": {"r²SCAN+rVV10": 3.47, "HSE06-D3(BJ)": 4.75}}, {"state": "the adsorbed complex", "is": "a minimum off the path, the lowest that was found with the gas whole, which may lie at another site", "energy_eV": -0.19, "lengths_Å": {"Cl85–Cl86": 1.99, "Cl85–Cl75": 3.25, "Cl85–Cl74": 3.54}, "bonded_neighbours_Å": {"Cl74": "Si50 2.07", "Cl75": "Si51 2.07", "Cl85": "Cl86 1.99", "Cl86": "Cl85 1.99"}, "loewdin_charges_e": {"Cl74": -0.19, "Cl75": -0.19, "Cl85": 0.05, "Cl86": 0.04, "mean of all atoms": 0.05}, "gap_eV": {"r²SCAN+rVV10": 1.65, "HSE06-D3(BJ)": 2.11}, "dipole_e_Å": -0.73}, {"state": "the path's start", "is": "a minimum", "energy_eV": 0.52, "lengths_Å": {"Cl85–Cl86": 2.0, "Si41–Cl85": 4.75}}, {"state": "the saddle", "is": "a saddle", "energy_eV": 0.69, "lengths_Å": {"Cl85–Cl86": 2.16, "Si41–Cl85": 5.13}, "imaginary_wavenumber_per_cm": 127, "bonded_neighbours_Å": {"Si41": "Si50 2.37, Si37 2.44, Si34 2.47, Si49 2.49", "Cl85": "Cl86 2.16, Si52 2.45", "Cl86": "Cl85 2.16"}, "loewdin_charges_e": {"Si41": 0.02, "Cl85": 0.08, "Cl86": -0.1, "mean of all atoms": 0.05}, "gap_eV": {"r²SCAN+rVV10": 0.9, "HSE06-D3(BJ)": 1.38}, "dipole_e_Å": -0.77, "other_bonds_since_the_reactants": "Si52–Cl85 formed"}, {"state": "the path's end", "is": "a minimum", "energy_eV": 0.37, "lengths_Å": {"Cl85–Cl86": 2.8, "Si41–Cl85": 5.27}, "bonded_neighbours_Å": {"Si41": "Si50 2.37, Si37 2.44, Si34 2.47, Si49 2.48", "Cl85": "Si52 2.12, Si43 2.45", "Cl86": "none"}, "loewdin_charges_e": {"Si41": 0.02, "Cl85": 0.06, "Cl86": -0.56, "mean of all atoms": 0.05}, "gap_eV": {"r²SCAN+rVV10": 0.76, "HSE06-D3(BJ)": 1.0}, "dipole_e_Å": -1.28, "other_bonds_since_the_reactants": "Si43–Cl85 and Si52–Cl85 formed, and Si43–Si52 parted"}]}, "structures": {"about": "Positions in Å of the reacting groups and the atoms that hold them, with the vacuum along +z. The minima and saddles are r²SCAN+rVV10's. The slab is periodic in its plane, so two bonded atoms may be printed a cell apart.", "the path's start": "Si34 2.80 8.08 12.66; Si37 5.35 5.52 12.43; Si41 4.25 6.79 14.21; Si43 4.08 12.16 13.79; Si49 3.66 6.28 16.60; Si50 6.32 7.68 14.99; Si52 5.42 2.81 15.00; Cl85 5.10 10.89 16.45; Cl86 5.31 10.86 18.44", "the saddle": "Si34 2.78 8.09 12.64; Si37 5.36 5.47 12.48; Si41 4.24 6.82 14.18; Si43 4.05 12.13 13.83; Si49 3.67 6.44 16.57; Si50 6.29 7.71 14.94; Si52 5.49 2.71 15.25; Cl85 5.09 11.40 16.30; Cl86 5.33 10.99 18.40", "the path's end": "Si34 2.78 8.11 12.65; Si37 5.37 5.43 12.58; Si41 4.23 6.86 14.21; Si43 3.92 12.06 13.69; Si49 3.64 6.61 16.60; Si50 6.28 7.78 14.94; Si52 5.78 3.00 15.73; Cl85 5.37 11.80 15.65; Cl86 5.48 11.22 18.39"}, "notes_on_the_results": {"doubts": ["The layer is crowded, with a Cl of the reacting atom 3.04 Å from another atom's, and the energies include that strain or its relief.", "The path's start lies 0.72 eV above the adsorbed complex. No path up to it was converged, so a higher saddle may lie there.", "By the path's end, Si43–Si52 parted too. The search didn't ask for that, and the energies include it."]}, "run_times": ["search for the lowest product with the learned potential PET-MAD and D3(BJ), 3 runs (82 to 86 atoms): 218 to 240 s each on 16 vCPUs (AMD EPYC).", "r²SCAN+rVV10 relaxation, with the learned potential PET-MAD choosing the steps, 13 runs (80 to 86 atoms): 18 to 98 s each on 16 vCPUs (AMD EPYC, Intel Xeon).", "r²SCAN+rVV10 single point, with a search for lower electronic states, 16 runs (80 to 86 atoms): 42 to 190 s each on 16 vCPUs (AMD EPYC).", "r²SCAN+rVV10 relaxation of a molecule in the DFT code, with the learned potential PET-MAD choosing the steps, 3 runs (2 to 5 atoms): 10 to 22 s each on 8 vCPUs (AMD EPYC).", "r²SCAN+rVV10 single point of a molecule in the DFT code, with a search for lower electronic states, 3 runs (2 to 5 atoms): 13 to 21 s each on 8 vCPUs (AMD EPYC).", "relaxations with the learned potential PET-MAD and D3(BJ) (84 atoms): 289 s on 8 vCPUs (AMD EPYC).", "search for the step's paths with the learned potential PET-MAD and D3(BJ), 2 runs (86 atoms): 2,486 to 4,098 s each on 16 vCPUs (AMD EPYC, Intel Xeon).", "starts for a second search with the learned potential PET-MAD and D3(BJ), 2 runs (86 atoms): 255 to 264 s each on 8 vCPUs (AMD EPYC).", "searches for saddles and their ends with a learned potential, and not DFT, 2 runs (86 atoms): 77 to 322 s each on one shared H100.", "first guesses at the step's saddles with the learned potential PET-MAD and D3(BJ) (86 atoms): 202 s on 16 vCPUs (Intel Xeon).", "relaxations with a learned potential, and not DFT (81 atoms): 12 s on one shared H100.", "checks of the proposed structures with the learned potential PET-MAD and D3(BJ) (86 atoms): 31 s on 8 vCPUs (AMD EPYC).", "rev-vdW-DF2 single point of a molecule in the DFT code, with a search for lower electronic states, 2 runs (2 to 5 atoms): 9 to 12 s each on 8 vCPUs (AMD EPYC).", "RPBE single point of a molecule in the DFT code, with a search for lower electronic states, 2 runs (2 to 5 atoms): 5 to 7 s each on 8 vCPUs (AMD EPYC).", "HSE06-D3(BJ) single point of a molecule in the DFT code, with a search for lower electronic states, 2 runs (2 to 5 atoms): 9 to 13 s each on 8 vCPUs (AMD EPYC).", "ωB97M-V single point of a molecule in the DFT code, with a search for lower electronic states, 2 runs (2 to 5 atoms): 19 to 57 s each on 8 vCPUs (AMD EPYC).", "rev-vdW-DF2 single point, with a search for lower electronic states, 3 runs (81 to 84 atoms): 34 to 40 s each on 16 vCPUs (AMD EPYC).", "RPBE single point, with a search for lower electronic states, 3 runs (81 to 84 atoms): 30 to 39 s each on 16 vCPUs (AMD EPYC).", "HSE06-D3(BJ) single point, with a search for lower electronic states (84 atoms): 15 s on one H100.", "ωB97M-V single point, with a search for lower electronic states, 2 runs (81 to 84 atoms): 34 to 35 s each on one H200.", "HSE06-D3(BJ) single point, with a search for lower electronic states, 2 runs (81 to 84 atoms): 14 to 19 s each on one H200.", "r²SCAN+rVV10 force constants by finite differences in the DFT code, 6 runs (81 to 86 atoms): 599 to 951 s each on 16 vCPUs (AMD EPYC 9755, Intel Xeon 6975P-C).", "r²SCAN+rVV10 force constants by finite differences in the DFT code, 2 runs (2 to 5 atoms): 23 to 55 s each on 8 vCPUs (AMD EPYC).", "r²SCAN+rVV10 search for saddles and their ends in the DFT code, with the learned potential PET-MAD choosing the steps (86 atoms): 393 s on 16 vCPUs (AMD EPYC).", "rev-vdW-DF2 single points on 3 structures in the DFT code, with a search for lower electronic states (86 atoms): 167 s on 16 vCPUs (AMD EPYC).", "RPBE single points on 3 structures in the DFT code, with a search for lower electronic states (86 atoms): 153 s on 16 vCPUs (AMD EPYC).", "HSE06-D3(BJ) single points on 3 structures in the DFT code, with a search for lower electronic states (86 atoms): 51 s on one H200.", "search for open lines to the bond with the learned potential PET-MAD and D3(BJ) (86 atoms): 347 s on 16 vCPUs (AMD EPYC)."]}